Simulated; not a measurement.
{"formula": "CsK3Cd2Sn2", "space_group": "Pm", "property": "band gap", "method": {"name": "HSE06, without phonons or spin–orbit coupling, but for the values that name the coupling", "program": "our DFT code", "known_error": "In our tests on 27 semiconductors to which it gave under 1 eV, HSE06 missed the measured gap by 0.2 eV on average."}, "notes": ["The change that spin–orbit coupling makes to the gap is from HSE06 made self-consistent with it.", "Coordinates of k are in the reciprocal axes of the conventional cell."], "structure": {"cell": {"a": 6.906, "b": 6.578, "c": 7.342, "beta": 104.96}, "sites": [["Cs", "1a", 0, 0, 0], ["K", "1a", 0.347, 0, 0.6666], ["K", "1b", 0.0801, 0.5, 0.3652], ["K", "1b", 0.7288, 0.5, 0.6954], ["Cd", "2c", 0.5458, 0.2509, 0.1824], ["Sn", "1a", 0.7816, 0, 0.4554], ["Sn", "1b", 0.2961, 0.5, 0.9179]], "relaxed_in": "r²SCAN", "starting_structure": "a calculated one from the Open Quantum Materials Database"}, "values": {"band_gap_eV": 0.43, "gap_type": "indirect", "valence_top_at": "zone-boundary point k = (0.5, 0, −0.5)", "conduction_bottom_at": "Γ", "least_direct_gap_eV": 0.7, "least_direct_gap_at": "Γ", "band_gap_with_spin_orbit_eV": 0.43, "least_direct_gap_with_spin_orbit_eV": 0.7}, "ground_state": {"method": "r²SCAN", "program": "our DFT code", "energy_above_hull_meV_per_atom": 12, "band_gap_eV": 0.3, "band_gap_with_spin_orbit_eV": 0.3, "magnetic_order": "none"}, "repeats": [{"of": "relaxation and ground state", "report": ["VASP relaxed CsK₃Cd₂Sn₂ again in r²SCAN, from our DFT code's structure but with its own starting spins, with VASP's own PAW files and energies of the elements. Our DFT code's values are in brackets.", "It has space group Pm, with a = 6.903 Å (6.906 Å), b = 6.573 Å (6.578 Å), c = 7.344 Å (7.342 Å), β = 104.94° (104.96°), and no atom shifted by more than 0.004 Å within the cell.", "Formation energy: −0.285 eV per atom (−0.283).", "Volume: 40.25 Å³ per atom (40.28).", "Gap in HSE06: 0.43 eV (0.43).", "Gap in r²SCAN: 0.30 eV (0.30).", "For the gap, VASP ran HSE06 on a coarse k-mesh. Its gap is corrected by the change in our DFT code's from that mesh to the ground state's, which is under 0.01 eV."], "run_times": {"this_calculation": ["The learned potential PET-OMat, finite-difference Hessian to precondition DFT's relaxation, 2 runs (8 atoms): 8 to 9 s each on 4 vCPUs (Intel Xeon).", "Our DFT code, HSE06 single point with band energies (8 atoms, 12 k-points, bands at 2 k-points): 9 s on 16 vCPUs (Intel Xeon)."]}}], "run_times": {"this_property": ["Our DFT code, HSE06 single point with band energies, 2 runs (8 atoms): 25 s (18 k-points, bands at 2 k-points) and 38 s (40 k-points, bands at 6 k-points) on 16 vCPUs (Intel Xeon).", "Our DFT code, HSE06+SOC single point with band energies (8 atoms, 18 k-points, bands at 2 k-points): 61 s on 16 vCPUs (AMD EPYC).", "Together these used 33 vCPU-minutes."]}}